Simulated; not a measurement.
{"formula": "SrPtGa2", "space_group": "Cmcm", "property": "relaxed structure and formation energy", "method": {"name": "r²SCAN", "program": "our DFT code", "known_error": "On alloys and other crystals with few anions or none in our tests, it missed measured formation enthalpies by 0.05 eV per atom and volumes by 1.5% on average. Its competing phases and elements may have used one too. Put on one zero, their energies agreed within 0.13 meV per atom in nine of ten, but about one magnetic run in fifty ended in another state."}, "notes": ["A learned potential took the relaxation's first steps, and DFT finished it. No distortion of lower symmetry was looked for, except any that an order of spins or orbitals brings, so the crystal may be unstable against one.", "The values with spin–orbit coupling rest on a further run, with no atom moved. All the others leave it out. In our tests on six compounds, our DFT code and VASP differed by 0.01 eV per atom on average in the coupling's effect on the formation energy.", "The hull is built from a list of measured and predicted phases of these elements, in the same method. Most of those were relaxed by a learned potential and then loosely by DFT, which in a few left the potential's cell as it was.", "In our tests the cohesive energies of 22 transition metals missed by 0.4 eV per atom on average, and a compound carries its elements' errors in proportion.", "The states at the Fermi level are averaged over about 0.1 eV.", "A label such as Ga1 counts that element's sites, in the structure's order.", "The formation energy is relative to fcc Sr (ferromagnetic in r²SCAN, unlike the real metal; the moments lower that metal by about 8 meV per Sr atom), fcc Pt and α-Ga."], "values": {"formation_energy_eV_per_atom": -0.836, "energy_above_hull_meV_per_atom": 0, "cohesive_energy_eV_per_atom": 4.12, "band_gap_eV": 0.0, "states_at_fermi_level_per_eV_per_atom": 0.47, "unenhanced_sommerfeld_coefficient_mJ_per_K2_per_mol_of_atoms": 1.11, "density_g_per_cm3": 8.02, "volume_Å3_per_atom": 21.84, "magnetic_order": "none", "formation_energy_with_spin_orbit_eV_per_atom": -0.823, "band_gap_with_spin_orbit_eV": 0.0, "states_at_fermi_level_with_spin_orbit_per_eV_per_atom": 0.47, "dimensions_of_bonding": 3, "is_polar": false, "nearest_neighbours_Å": {"Pt–Ga": 2.51, "Sr–Ga": 3.35}, "neighbours": {"Sr": "10 Ga at 3.35 to 3.43 Å and 4 Pt at 3.36 Å", "Pt": "5 Ga (1 at 2.51, 2 at 2.55 and 2 at 2.57 Å) and 4 Sr at 3.36 Å", "Ga1": "1 Pt at 2.51 Å, 2 Ga at 2.57 Å and 6 Sr (4 at 3.37 and 2 at 3.43 Å)", "Ga2": "4 Pt (2 at 2.55 and 2 at 2.57 Å), 4 Ga at 3.12 Å and 4 Sr (2 at 3.35 and 2 at 3.40 Å)"}, "lowest_mixture_of_other_formulas": [{"formula": "Sr2Pt3Ga5", "space_group": "Ibam", "share_of_atoms": 0.625, "formation_energy_eV_per_atom": -0.857, "structure_is_from": "Alexandria"}, {"formula": "SrGa2", "space_group": "P6/mmm", "share_of_atoms": 0.188, "formation_energy_eV_per_atom": -0.602, "structure_is_from": "the Materials Project"}, {"formula": "SrPtGa", "space_group": "P2_13", "share_of_atoms": 0.188, "formation_energy_eV_per_atom": -0.92, "structure_is_from": "Alexandria"}], "energy_above_that_mixture_meV_per_atom": -15}, "structure": {"cell": {"a": 4.454, "b": 17.913, "c": 4.38}, "sites": [["Sr", "4c", 0, 0.1078, 0.25], ["Pt", "4c", 0, 0.3224, 0.25], ["Ga", "4c", 0, 0.4624, 0.25], ["Ga", "4c", 0, 0.751, 0.25]], "relaxed_in": "r²SCAN", "before_relaxation": {"source": "a guess, made by putting other elements into another crystal's structure, and relaxing or resizing it with learned potentials", "space_group": "Cmcm", "cell": {"a": 4.47, "b": 17.936, "c": 4.415}, "sites": [["Sr", "4c", 0, 0.109, 0.25], ["Pt", "4c", 0, 0.322, 0.25], ["Ga", "4c", 0, 0.4628, 0.25], ["Ga", "4c", 0, 0.7509, 0.25]]}}, "notes_on_the_results": {"notes": ["Another structure of this formula, one built by analogy with a form of SrPtIn₂, in space group Cmcm too but with its atoms arranged differently, lies 26 meV per atom above the crystal.", "The relaxed crystal is itself among the listed phases, one built by analogy with a form of SrNiGe₂.", "No moments survive from a start with parallel spins."]}, "run_times": {"relaxation_and_ground_state": ["The learned potential PET-MAD, first guess at the structure, which DFT may not use (8 atoms): 11 s on 4 vCPUs (Intel Xeon).", "Our DFT code, r²SCAN single point, 4 runs (8 atoms): from 9 s (196 k-points, light settings) to 21 s (512 k-points) on 4 vCPUs (AMD EPYC), summing to 67 s.", "Our DFT code, r²SCAN relaxation (8 atoms, 280 k-points, 6 steps): 12 s on 16 vCPUs (AMD EPYC).", "Our DFT code, r²SCAN single point with band energies (8 atoms, 270 k-points, bands at 238 k-points): 13 s on 16 vCPUs (AMD EPYC).", "Our DFT code, r²SCAN single point with density of states (8 atoms, 100 k-points, 800-point k-mesh for the density of states): 21 s on 4 vCPUs (AMD EPYC).", "Our DFT code, r²SCAN+SOC single point with density of states (8 atoms, 100 k-points, 800-point k-mesh for the density of states): 27 s on 16 vCPUs (AMD EPYC).", "Together these used 20 vCPU-minutes."]}}